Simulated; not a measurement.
{"formula": "Ca2IrO4", "space_group": "Pbca", "property": "electronic permittivity and Born charges", "method": {"name": "HSE06 perturbation theory, with the ions held, on the structure from r²SCAN, in its magnetic order and averaged over that order's domains", "program": "dft", "known_error": "In our tests of HSE06 on 15 magnetic insulators, beside four in which it gave no value or didn't finish, the electronic permittivity was typically 6% from the measured one, and no crystal's mean error was much over 10%, except in two compounds of Eu, whose values were 20 and 51% too high, but no tested crystal had a moment on a 4d or 5d metal."}, "notes": ["The indices and the reflectance, at normal incidence, hold well below the gap and above the vibrations, and the polarisability is by Clausius and Mossotti's relation. A single permittivity is a mean over directions, and the single index and the reflectance follow from the mean electronic permittivity. The principal indices are listed lowest first, and the birefringence is their spread.", "Tensors have x along a and y in the plane of a and b, and a Born tensor is that of the atom at its site's listed position, with a row for each direction of the field. An element's sites are numbered in the structure's order.", "The structure's stability wasn't tested in HSE06.", "The remaining notes are on the crystal's structure and ground state.", "With spin–orbit coupling a gap in r²SCAN is usually too narrow, so it needn't be nearer the real one than the gap without.", "r²SCAN can choose the wrong magnetic order, or give one to a crystal that really has none."], "caution": "Some of these results are doubtful; see the notes after them.", "values": {"electronic_permittivity": 6.71, "refractive_index": 2.59, "principal_refractive_indices": [2.148, 2.682, 2.884], "birefringence": 0.736, "reflectance_below_the_gap": 0.196, "electronic_polarisability_Å3_per_formula_unit": 13.8, "electronic_permittivity_tensor": [[7.19, 0, 0], [0, 8.32, 0], [0, 0, 4.61]], "born_charges_e": [{"site": "Ca", "mean": 2.5, "tensor": [[2.42, -0.16, -0.04], [0.23, 2.35, 0.02], [0.12, 0.12, 2.75]]}, {"site": "Ir", "mean": 3.94, "tensor": [[3.23, 2.73, 0.73], [1.5, 5.24, 0.43], [0.04, -0.02, 3.35]]}, {"site": "O1", "mean": -2.22, "tensor": [[-1.62, -0.21, 0.25], [-0.31, -1.66, 0.16], [0.06, -0.1, -3.39]]}, {"site": "O2", "mean": -2.25, "tensor": [[-2.42, 1.83, -0.53], [1.25, -3.3, 0.49], [-0.07, 0.04, -1.03]]}]}, "structure": {"cell": {"a": 5.211, "b": 5.573, "c": 12.148}, "sites": [["Ca", "8c", 0.0046, 0.0602, 0.3475], ["Ir", "4a", 0, 0, 0], ["O", "8c", 0.0561, 0.0211, 0.8338], ["O", "8c", 0.1811, 0.1923, 0.5272]], "relaxed_in": "r²SCAN", "starting_structure": "a calculated one from the Alexandria database"}, "ground_state": {"method": "r²SCAN", "program": "dft", "energy_above_hull_meV_per_atom": 51, "magnetic_order": "antiferromagnetic"}, "notes_on_the_results": {"notes": ["Where the gap without exact exchange is narrow or closed, as it is here, HSE06's electronic permittivity can be far off.", "Spin–orbit coupling closes the gap in r²SCAN, so these values, which leave it out, may be far off.", "The remaining notes are on the crystal's structure and ground state.", "Another structure of this formula, one from OQMD in space group Cmmm, lies 14 meV per atom below the crystal.", "Another structure of this formula, one from the Materials Project in space group P-62m, lies 7 meV per atom below the crystal.", "Without a U, the gap in r²SCAN of a compound with moments on an open d shell can be several times too narrow.", "The moments vanish in a run with spin–orbit coupling, so the magnetic order that is given may exist only without it."]}, "run_times": {"this_property": ["HSE06 single point (56 atoms, 16 k-points, spin-polarised): 8.2 min on 16 vCPUs (Intel Xeon).", "HSE06 DFPT permittivity and Born charges with their ground state (56 atoms, 16 k-points, further k-points of its own for the field's response, spin-polarised): 92 min on 32 vCPUs (Intel Xeon).", "Together these used 51 vCPU-hours."]}}